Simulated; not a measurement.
{"formula": "Au8In2Sn", "space_group": "Immm", "property": "optical response and colour of a metal", "method": {"name": "r²SCAN", "program": "dft", "known_error": "In our tests on 21 metals, its reflectance near 633 nm missed the measured one by 4 percentage points in the median, but by 19 to 28 in copper, TiN and AuAl₂, and in an earlier test by 38 in VN."}, "notes": ["The spectrum is that of independent particles, without local fields or spin–orbit coupling. The free electrons' damping isn't calculated, but taken as 0.1 eV. The transitions between bands are smeared by 0.1 eV, and their lifetimes, which would smooth peaks and dips, are left out.", "A reflectance is a flat surface's at normal incidence, and the colour is that of its mirror reflection in daylight. They and ε are means over polarisations. The film is free-standing and has that mean ε, and the sunlight is AM1.5G. The sphere is far smaller than the wavelength, and a value for a range is a mean over photon energy.", "r²SCAN puts the filled d bands of Au too high, so any transitions from them begin too low, in a true metal by some tenths of an eV.", "The lowest plasmon is taken as the first energy at which ε₁ rises through zero with an ε₂ under 2, or under 5 if that zero is sharp."], "values": {"unscreened_plasma_energy_of_free_electrons_eV": 5.65, "least_unscreened_plasma_energy_over_polarisations_eV": 5.11, "polarisation_of_plasmon_and_onset": "along a", "lowest_plasmon_eV": null, "interband_onset_eV": null, "reflectance_percent": {"450 nm": 65, "550 nm": 72, "633 nm": 74, "650 nm": 75}, "permittivity_at_633_nm": {"ε1": -17, "ε2": 17}, "interband_ε2": {"0.5 eV": 140, "0.75 eV": 90, "1 eV": 59, "1.25 eV": 36, "1.5 eV": 23, "2 eV": 16, "3 eV": 8.3, "5 eV": 4.6}, "plasmonic_quality_−ε1/ε2_at_633_nm": 1.0, "colour_CIELAB": {"L*": 88, "a*": -1, "b*": 5, "C*": 5}, "sunlight_absorbed_by_an_opaque_piece_percent": 24, "daylight_through_a_10_nm_film_percent": 25, "width_of_hyperbolic_range_eV": 0.0, "absorption_of_a_small_sphere_in_water_um2_per_um3": {"400 to 700 nm": 18, "700 to 1350 nm": 2.5}, "mean_interband_ε2_from_800_to_2500_nm": 64}, "structure": {"cell": {"a": 4.083, "b": 8.842, "c": 11.917}, "sites": [["Au", "4g", 0, 0.2499, 0], ["Au", "4i", 0, 0, 0.174], ["Au", "8l", 0, 0.2367, 0.335], ["In", "4j", 0.5, 0, 0.3544], ["Sn", "2b", 0, 0.5, 0.5]], "relaxed_in": "r²SCAN", "starting_structure": "a calculated one from the Alexandria database"}, "ground_state": {"method": "r²SCAN", "program": "dft", "energy_above_hull_meV_per_atom": 36, "magnetic_order": "none"}, "notes_on_the_results": {"notes": ["The free electrons' plasma energy is 5.65 eV (6.6 along a, 5.2 along b and 5.1 along c). The plasmon is given for light polarised along a, where the crystal conducts best. That polarisation's ε₁ first rises through zero at 9.84 eV, but with an ε₂ of 2.2 that is too damped to count as a plasmon. With such a loss a zero counts only if its width is under a fifth of its energy, and this one's width is more than that energy. That polarisation has no plasmon up to 22 eV.", "For light polarised along a, the ε₂ of the transitions between bands is already over 1 at 0.3 eV, the lowest energy that is looked at, so no onset is given.", "The absorption of a small sphere of it in water has no strong, clear peak between 0.5 and 5 eV, but rises to 95 μm² per μm³ by 5 eV. The sphere's plasmon needs ε₁ near −3.5 and a small ε₂.", "The remaining notes are on the crystal's structure and ground state.", "The crystal's relaxation began in space group C2/m with 11 atoms in the primitive cell, and ended within 0.03 Å of the higher symmetry of space group Immm."]}, "run_times": {"this_property": ["r²SCAN single point with independent-particle optics (11 atoms, 288 k-points, 144-point k-mesh for the optics, 161 bands, k·p interpolation between the k-points): 65 s on 16 vCPUs (AMD EPYC)."]}}